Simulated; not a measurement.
{"formula": "SrCaHgPb", "space_group": "F-43m", "property": "effective masses", "method": {"name": "r²SCAN without spin–orbit coupling or phonons, as the bare bands' conductivity masses, averaged over each edge's carriers at 300 K", "program": "The DFT code and BoltzTraP2 26.3.1", "known_error": "In our tests on two lead chalcogenides, of whose gaps spin–orbit coupling takes much, masses without it were about four times the measured ones or more."}, "notes": ["The distance to the next band is the least at one k-point, among the states within 0.1 eV of the edge.", "Coordinates of k are in the reciprocal axes of the conventional cell.", "The remaining notes are on the crystal's structure and ground state.", "Without spin–orbit coupling, the gap in r²SCAN of a compound of Pb, Bi or Po can be far wider than the real one, as it is in PbTe and Bi₂Te₃.", "With spin–orbit coupling a gap in r²SCAN is usually too narrow, so it needn't be nearer the real one than the gap without."], "caution": "Some of these results are doubtful; see the notes after them.", "structure": {"cell": {"a": 7.907}, "sites": [["Sr", "4a", 0, 0, 0], ["Ca", "4b", 0.5, 0.5, 0.5], ["Hg", "4c", 0.25, 0.25, 0.25], ["Pb", "4d", 0.75, 0.75, 0.75]], "relaxed_in": "r²SCAN", "starting_structure": "a calculated one from the Alexandria database"}, "values": {"electron_mass_mₑ": 0.12, "electron_density_of_states_mass_mₑ": 1.6, "effective_density_of_conduction_states_at_300_K_per_cm3": 4.9e+19, "conduction_bottom_at": "near k = (0.38, 0.01, 0)", "distance_to_the_next_conduction_band_eV": 0.04, "hole_mass_mₑ": 0.16, "hole_density_of_states_mass_mₑ": 2.5, "effective_density_of_valence_states_at_300_K_per_cm3": 1e+20, "valence_top_at": "near k = (0.4, 0.4, 0.4)", "distance_to_the_next_valence_band_eV": 0.59}, "ground_state": {"method": "r²SCAN", "program": "dft", "energy_above_hull_meV_per_atom": 8, "magnetic_order": "none"}, "notes_on_the_results": {"notes": ["Spin–orbit coupling, which is left out, takes much of HSE06's gap, so the real masses may be far from these, and even several times lighter.", "HSE06 puts the conduction bottom near k = (0.53, 0.49, 0.48), so the electrons' masses may differ from these.", "With spin–orbit coupling HSE06 leaves little or no gap, so the real crystal may be a semimetal without these band edges."]}, "run_times": {"this_property": ["r²SCAN single point with band energies, 7 runs (4 atoms, 6×6×6 k-mesh): from 7 s (bands at 2 k-points) to 35 s (bands at 240 k-points) on 4 vCPUs (Intel Xeon), summing to 2.9 min.", "BoltzTraP2, band interpolation and Boltzmann transport (4 atoms, 4 bands, 608 irreducible k-points): 20 s on 4 vCPUs (AMD EPYC).", "Together these used 13 vCPU-minutes."]}}